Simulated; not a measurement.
{"material": "In(101) on VN(110) (rock salt structure)", "family": "metal films on conducting carbides and nitrides", "design": {"metal": "In(101)", "substrate": "VN(110)"}, "interface": "In(101) on VN(110) (rock salt structure)", "metal_structure": "body-centred tetragonal", "model": "A clean film on a clean face, at 0 K. It is strained to a common cell with at least six of its atoms to a layer, and never to a smaller one or a multiple of that, even where the two lattices match, so it usually meets the face at many different sites. The work of adhesion is the work to part them, or twice the metal's surface energy if that is less. The contact angle follows from it by the Young–Dupré equation.", "method": "r²SCAN+rVV10 with PAW at 450 eV, in the DFT code. The learned potential PET-MAD searched for the face's reconstruction and the film's placing, and DFT relaxed the lowest that it found, with the ceramic's lower half held and the film's outer layers rigid. There is no dipole correction. Each material's crystal and surface energy, and an insulator's band edges, were calculated once beforehand, and aren't among this design's timed runs.", "check_against_measurements": {"summary": "The work of adhesion was compared with published wetting, mostly read at second hand (Samsonov 1980, Xiao 1996, Nicholas 1998, Frage 2002, and others). Nearly all is of liquid drops, whose works were divided by 0.78, the median ratio of the liquids' measured tensions to the calculated surface energies. Only six pairs on these crystals were scored, too few for a verdict. Changes between Ag, Cu, Co and Ni on TiN were 0.89 J/m² off, against 1.68 for predicting none. The one change of substrate was 2.7 J/m² off, against a single doubtful angle for Co on ZrN, so the least change is supported only for a change of metal. On TiN and TiC, Ag, Cu, Co and Sn came out 0.5 to 1.2 J/m² too high. Pairs that reacted in the laboratory or were disputed were left out, though some are allowed here, such as Co on TiC. The angle was not scored, and the height is unchecked. Those six are all on the rock salt structure. Two that were found later, Cu on Mo₂C and Ag on Ti₂SnC, were missed by 0.1 and 0.2 J/m². The second was calculated to wet fully, so its value is just twice silver's surface energy. The other structures are unchecked, as are films of Sb, Bi and compounds.", "properties": {"work of adhesion": {"bar": "missed, with an error in a change of 1.30 J/m² where at most 0.45 was allowed, on 4 independent changes where 8 were needed", "least_change_taken_as_resolved": "1.5 J/m²"}}}, "work_of_adhesion_J_per_m2": 1.03, "work_to_part_J_per_m2": 1.87, "work_to_part_before_sides_relax_J_per_m2": 2.17, "work_to_part_by_PET_MAD_J_per_m2": 1.4, "given_back_as_sides_relax_J_per_m2": {"film": 0.08, "ceramic": 0.22}, "contact_angle_degrees": 0, "metal_surface_energy_J_per_m2": 0.52, "ceramic_surface_energy_mean_of_both_faces_J_per_m2": 2.5, "first_layer_above_highest_ceramic_atom_angstrom": 2.13, "first_layer_to_nearest_ceramic_atom": {"In–V": {"least_angstrom": 2.87, "mean_angstrom": 2.94, "film_atoms": 6, "film_atoms_near_the_least": 6, "near_means_within_angstrom": 0.35}, "In–N": {"least_angstrom": 2.33, "mean_angstrom": 2.97, "film_atoms": 6, "film_atoms_near_the_least": 2, "near_means_within_angstrom": 0.35}}, "in_the_top_angstrom_of_a_cell_of_the_bare_face": "1 N and 1 V", "area_angstrom2": 59.2, "film_principal_strains": [0.0579, -0.0178], "angle_as_laid_between_film_shortest_in_plane_bond_and_face_shortest_repeat_degrees": 25.2, "k_mesh": [4, 3, 1], "structure_relaxed_by_PET_MAD": {"cell_angstrom": [[-5.788, 4.093, 0.0], [-2.894, -8.185, 0.0], [0.0, 0.0, 28.46]], "elements": ["V", "V", "V", "V", "V", "N", "N", "N", "N", "N", "V", "V", "V", "V", "V", "N", "N", "N", "N", "N", "V", "V", "V", "V", "V", "N", "N", "N", "N", "N", "V", "V", "V", "V", "V", "N", "N", "N", "N", "N", "V", "V", "V", "V", "V", "N", "N", "N", "N", "N", "V", "V", "V", "V", "V", "N", "N", "N", "N", "N", "In", "In", "In", "In", "In", "In", "In", "In", "In", "In", "In", "In", "In", "In", "In", "In", "In", "In", "In", "In", "In", "In", "In", "In"], "positions_angstrom": [[-4.337, -2.046, 5.753], [-4.337, 2.047, 5.753], [-1.443, -2.046, 5.753], [-4.337, -6.138, 5.753], [-7.231, -2.046, 5.753], [-4.336, -4.092, 5.5], [-4.336, 0.001, 5.5], [-7.23, 0.001, 5.5], [-1.442, 0.001, 5.5], [-7.23, -4.092, 5.5], [-5.78, -4.096, 6.801], [-5.78, -0.004, 6.801], [-2.886, -4.096, 6.801], [-2.886, -0.004, 6.801], [-8.674, -4.096, 6.801], [-5.785, -2.05, 6.971], [-5.785, 2.043, 6.971], [-2.891, -2.05, 6.971], [-2.891, 2.043, 6.971], [-2.891, -6.142, 6.971], [-4.341, -2.046, 8.432], [-4.341, 2.046, 8.432], [-1.447, -2.046, 8.432], [-4.341, -6.139, 8.432], [-7.235, -2.046, 8.432], [-4.341, -4.093, 8.432], [-4.341, -0.0, 8.432], [-1.447, -4.093, 8.432], [-1.447, -0.0, 8.432], [-7.235, -4.093, 8.432], [-5.848, -3.948, 9.847], [-5.827, 0.175, 9.838], [-2.863, -3.895, 9.809], [-2.904, 0.16, 9.776], [0.065, 0.173, 9.849], [-5.753, -1.939, 9.885], [-5.785, 2.155, 9.893], [-2.894, -1.936, 9.896], [-2.898, 2.138, 9.892], [-2.926, -6.022, 9.884], [-4.419, -1.958, 11.547], [-4.359, 2.111, 11.498], [-1.433, -1.97, 11.452], [-4.264, -6.043, 11.55], [-7.23, -2.097, 11.291], [-4.336, -3.996, 11.3], [-4.356, 0.082, 11.293], [-1.461, -4.03, 11.308], [-1.432, 0.101, 11.29], [-7.229, -4.075, 11.326], [-5.774, -4.094, 12.641], [-5.816, 0.222, 12.626], [-2.893, -3.829, 12.633], [-2.891, 0.096, 12.598], [0.008, 0.006, 12.636], [-5.84, -1.956, 12.74], [-5.798, 2.149, 12.835], [-2.906, -1.894, 12.782], [-2.874, 2.104, 12.768], [-2.841, -6.042, 12.733], [-4.362, -0.122, 15.078], [-1.427, -2.944, 15.074], [-7.235, -1.892, 14.616], [-4.324, -3.989, 15.124], [-7.224, -4.919, 15.112], [-4.309, -7.793, 15.086], [-1.686, -1.178, 17.672], [-4.529, 1.263, 17.708], [-4.652, -2.129, 17.492], [-1.68, -4.507, 17.711], [-4.45, -5.932, 17.512], [-7.381, -3.631, 17.796], [-2.688, 0.719, 20.261], [-5.582, 2.765, 20.261], [-5.582, -0.646, 20.261], [-2.688, -2.692, 20.261], [-5.582, -4.056, 20.261], [-2.688, -6.103, 20.261], [-3.559, -1.05, 22.96], [-6.453, 0.997, 22.96], [-6.453, -2.414, 22.96], [-3.559, -4.46, 22.96], [-6.453, -5.825, 22.96], [-3.559, -7.871, 22.96]]}, "structure_relaxed_by_DFT": {"cell_angstrom": [[-5.788, 4.093, 0.0], [-2.894, -8.185, 0.0], [0.0, 0.0, 28.46]], "elements": ["V", "V", "V", "V", "V", "N", "N", "N", "N", "N", "V", "V", "V", "V", "V", "N", "N", "N", "N", "N", "V", "V", "V", "V", "V", "N", "N", "N", "N", "N", "V", "V", "V", "V", "V", "N", "N", "N", "N", "N", "V", "V", "V", "V", "V", "N", "N", "N", "N", "N", "V", "V", "V", "V", "V", "N", "N", "N", "N", "N", "In", "In", "In", "In", "In", "In", "In", "In", "In", "In", "In", "In", "In", "In", "In", "In", "In", "In", "In", "In", "In", "In", "In", "In"], "positions_angstrom": [[-4.337, -2.046, 5.753], [-4.337, 2.047, 5.753], [-1.443, -2.046, 5.753], [-4.337, -6.138, 5.753], [-7.231, -2.046, 5.753], [-4.336, -4.092, 5.5], [-4.336, 0.001, 5.5], [-7.23, 0.001, 5.5], [-1.442, 0.001, 5.5], [-7.23, -4.092, 5.5], [-5.78, -4.096, 6.801], [-5.78, -0.004, 6.801], [-2.886, -4.096, 6.801], [-2.886, -0.004, 6.801], [-8.674, -4.096, 6.801], [-5.785, -2.05, 6.971], [-5.785, 2.043, 6.971], [-2.891, -2.05, 6.971], [-2.891, 2.043, 6.971], [-2.891, -6.142, 6.971], [-4.341, -2.046, 8.432], [-4.341, 2.046, 8.432], [-1.447, -2.046, 8.432], [-4.341, -6.139, 8.432], [-7.235, -2.046, 8.432], [-4.341, -4.093, 8.432], [-4.341, 0.0, 8.432], [-1.447, -4.093, 8.432], [-1.447, 0.0, 8.432], [-7.235, -4.093, 8.432], [-5.809, -4.051, 9.864], [-5.795, 0.094, 9.913], [-2.892, -3.922, 9.774], [-2.888, -0.113, 9.787], [0.068, 0.173, 9.862], [-5.743, -2.01, 9.858], [-5.794, 2.126, 9.853], [-2.889, -2.026, 9.91], [-2.902, 2.018, 9.862], [-2.944, -6.021, 9.851], [-4.419, -2.096, 11.617], [-4.401, 1.957, 11.377], [-1.376, -2.038, 11.4], [-4.305, -6.038, 11.496], [-7.276, -2.142, 11.207], [-4.345, -4.057, 11.306], [-4.356, -0.075, 11.324], [-1.448, -4.101, 11.316], [-1.428, 0.046, 11.298], [-7.224, -4.162, 11.331], [-5.786, -4.288, 12.626], [-5.804, 0.189, 12.622], [-2.885, -3.974, 12.592], [-2.887, 0.056, 12.585], [0.003, -0.127, 12.608], [-5.867, -2.078, 12.687], [-5.79, 2.078, 12.836], [-2.87, -1.982, 12.734], [-2.909, 1.996, 12.76], [-2.838, -6.147, 12.659], [-4.378, -0.169, 15.081], [-1.486, -2.726, 14.9], [-7.212, -1.839, 14.578], [-4.278, -4.124, 15.127], [-7.226, -4.988, 15.037], [-4.287, -7.693, 15.066], [-1.86, -1.1, 17.602], [-4.731, 1.294, 17.612], [-4.81, -2.196, 17.438], [-1.788, -4.412, 17.583], [-4.664, -5.873, 17.551], [-7.608, -3.551, 17.639], [-2.787, 0.751, 20.107], [-5.681, 2.798, 20.107], [-5.681, -0.613, 20.107], [-2.787, -2.659, 20.107], [-5.681, -4.024, 20.107], [-2.787, -6.07, 20.107], [-3.658, -1.017, 22.806], [-6.552, 1.029, 22.806], [-6.552, -2.381, 22.806], [-3.658, -4.428, 22.806], [-6.552, -5.792, 22.806], [-3.658, -7.838, 22.806]]}, "work_of_adhesion_is_capped": "The calculated work to part is larger than the metal's own work of cohesion, so the work of adhesion is the latter. The work to part is the interface's, and a margin of under about 0.1 J/m² doesn't settle which would break first.", "run_times": ["search of a film's placings with PET-MAD (84 atoms): 82 s on 16 vCPUs (AMD EPYC).", "r²SCAN+rVV10 relaxation of a slab, 5 runs (24 to 84 atoms): 62 to 561 s each on 16 vCPUs (AMD EPYC, Intel Xeon)."]}